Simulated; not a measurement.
{"formula": "SrAu2F12", "space_group": "P-4m2", "property": "surface energy and band edges", "of": {"face": "(0 0 1)", "termination": "F, with AuF4 at 1.94 Å beneath it as cut"}, "method": {"name": "r²SCAN+rVV10 on a slab, with HSE06 for the band edges that are marked so", "program": "dft", "known_error": "In our tests on ten faces, ionisation energies were on average 0.4 eV off in HSE06 and 0.8 in r²SCAN, and up to 1.1 and 1.7 too low (MgO), and seven faces' affinities 0.3 and 0.4 eV off on average, and up to 0.9 and 1.2; the surface energy is untested."}, "notes": ["Layers, chains or molecules can stay where the learned potential left them, with forces under the limit, so the outer atoms' moves are unsure.", "The cut isn't flat, but goes round some atoms.", "The cut breaks no bond between nearest neighbours.", "The slab is bare and stoichiometric. A learned potential (PET-OMat) chose its cut and starting positions, from which r²SCAN+rVV10 relaxed it, with its middle held. A reconstruction may have been missed.", "The remaining notes are on the crystal's structure and ground state.", "In our tests on compounds of Rh, Ir, Pd, Pt or Au with oxygen or a halogen, the gap in r²SCAN+rVV10 was typically 30 to 50% narrower than HSE06's, which may itself be too wide.", "With spin–orbit coupling a gap in r²SCAN+rVV10 is usually too narrow, so it needn't be nearer the real one than the gap without."], "caution": "Some of these results are doubtful; see the notes after them.", "structure": {"cell": {"a": 6.08, "c": 6.505}, "sites": [["Sr", "1a", 0, 0, 0], ["Au", "2g", 0, 0.5, 0.2587], ["F", "2g", 0, 0.5, 0.549], ["F", "2g", 0, 0.5, 0.9637], ["F", "8l", 0.2087, 0.2647, 0.2491]], "relaxed_in": "r²SCAN+rVV10", "starting_structure": "a guess, made by putting other elements into another crystal's structure, and relaxing or resizing it with learned potentials", "slab": {"atoms": 45, "thickness_A": 19.5, "surface_cell": {"a": 6.08, "b": 6.08, "gamma": 90.0}}}, "values": {"surface_energy_J_per_m2": null, "ionisation_energy_eV": 10.15, "electron_affinity_eV": 7.87, "ionisation_energy_hse06_eV": 11.42, "electron_affinity_hse06_eV": 7.52, "gap_at_face_eV": 2.28, "tensile_surface_stress_averaged_over_directions_N_per_m": 0.1, "outer_atoms_move_out_from_slab_middle_A": {"F": 0.0}}, "ground_state": {"method": "r²SCAN+rVV10", "program": "dft", "energy_above_hull_meV_per_atom": 0, "magnetic_order": "none"}, "notes_on_the_results": {"notes": ["Relaxed in a learned potential, the crystal would itself distort in this face's cell. That may have lowered the surface energy by up to 0.03 J/m², so it isn't given as a value. The slab's free planes may have distorted too, so its other values are less sure.", "The values leave out spin–orbit coupling, which takes the crystal's gap from 2.28 to 2.18 eV, and can move both band edges."]}, "run_times": {"this_property": ["The learned potential PET-OMat, first guess at the structure, which DFT may not use (15 atoms): 13 s on 4 vCPUs (AMD EPYC).", "The learned potential PET-OMat, screening and relaxations of candidate slabs, 4 runs (at most 128 atoms): from 2.8 min (1 face) to 9.4 min (12 faces) on 16 vCPUs (Intel Xeon), summing to 20 min.", "r²SCAN+rVV10 relaxation in a fixed cell, 2 runs (9 k-points, cell with vacuum): 15 s (45 atoms, 2 steps) and 17 s (30 atoms, 5 steps) on 16 vCPUs (AMD EPYC).", "r²SCAN+rVV10 single point, 6 runs: from 13 s (15 atoms, 4×4×4 k-mesh) to 32 s (30 atoms, 16 k-points, cell with vacuum) on 4 vCPUs (AMD EPYC), summing to 1.9 min.", "r²SCAN+rVV10 single point, 10 runs: from 20 s (45 atoms, 16 k-points, cell with vacuum) to 9.6 min (135 atoms, 27 k-points, cell with vacuum) on 16 vCPUs (AMD EPYC), summing to 24 min.", "r²SCAN+rVV10 single point with band energies (45 atoms, 16 k-points, bands at 10 k-points, cell with vacuum): 25 s on 16 vCPUs (AMD EPYC).", "r²SCAN+rVV10 single point with band energies, 2 runs (15 atoms, bands at 1 k-point): 9 s (32 k-points) and 13 s (54 k-points) on 4 vCPUs (AMD EPYC).", "HSE06 single point with band energies (15 atoms, 54 k-points, bands at 3 k-points): 29 s on 16 vCPUs (AMD EPYC).", "HSE06 single point (30 atoms, 4 k-points, cell with vacuum): 14 s on 16 vCPUs (AMD EPYC).", "Together these used 12 vCPU-hours.", "These runs were for 4 cuts of its faces together."]}}